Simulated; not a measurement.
{"formula": "TlSrMnCl5", "space_group": "C2/c", "property": "effective masses", "method": {"name": "r²SCAN+U+rVV10 without spin–orbit coupling or phonons, as the bare bands' conductivity masses, averaged over each edge's carriers at 300 K", "program": "The DFT code and BoltzTraP2 26.3.1"}, "notes": ["A carrier's mass is the harmonic mean over directions.", "The distance to the next band is the least at one k-point, among the states within 0.1 eV of the edge.", "Spin–orbit coupling on its heavy atoms can change the masses markedly.", "The moments are held in their order, which a real crystal may have lost at 300 K. Another order, even of nearly the same energy, can halve or double a heavy mass.", "Values are capped at 50 mₑ. A heavier mass is only rough, and the interpolation's noise can make it far too light.", "These masses can depend strongly on the U, and with the same U two codes differed by a quarter in one of our tests. Real carriers in such a crystal may hop as small polarons, which are left out.", "Coordinates of k are in the reciprocal axes of the conventional cell.", "The remaining notes are on the crystal's structure and ground state.", "In our tests on five chlorides and bromides, the gap in r²SCAN with a U was up to 1.5 eV too narrow.", "With spin–orbit coupling a gap in r²SCAN+U+rVV10 is usually too narrow, so it needn't be nearer the real one than the gap without.", "r²SCAN+U+rVV10 can choose the wrong magnetic order, or give one to a crystal that really has none."], "caution": "Some of these results are doubtful; see the notes after them.", "values": {"electron_mass_mₑ": 1.7, "electron_masses_by_direction_mₑ": {"at 13° from the normal to the ab plane": 1.0, "at 13° from a": 1.8, "along b": 5.5}, "electron_density_of_states_mass_mₑ": 3.6, "effective_density_of_conduction_states_at_300_K_per_cm3": 1.7e+20, "conduction_bottom_at": "near k = (0.32, 0.06, −0.37)", "distance_to_the_next_conduction_band_of_its_spin_eV": 0.13, "hole_mass_mₑ": 5.5, "hole_masses_by_direction_mₑ": {"along a": 2.0, "along b": 40, "normal to the ab plane": "over 50"}, "hole_density_of_states_mass_mₑ": 8.7, "effective_density_of_valence_states_at_300_K_per_cm3": 6.4e+20, "valence_top_at": "near k = (0.52, 0.02, 0.2)", "distance_to_the_next_valence_band_of_its_spin_eV": 0.2}, "structure": {"cell": {"a": 8.912, "b": 12.336, "c": 9.767, "beta": 111.52}, "sites": [["Tl", "4e", 0, 0.3513, 0.25], ["Sr", "4a", 0, 0, 0], ["Mn", "4e", 0, 0.6799, 0.25], ["Cl", "4e", 0, 0.1075, 0.25], ["Cl", "8f", 0.1306, 0.2076, 0.631], ["Cl", "8f", 0.1705, 0.4289, 0.9474]], "relaxed_in": "r²SCAN+U+rVV10 (U = 1.7 eV on Mn)", "starting_structure": "a calculated one from the Alexandria database"}, "ground_state": {"method": "r²SCAN+U+rVV10", "program": "dft", "energy_above_hull_meV_per_atom": 99, "magnetic_order": "antiferromagnetic", "kind_of_order_is_decided_in_this_method": false}, "notes_on_the_results": {"notes": ["Holes, whose edge lies at a point near k = (0.52, 0.02, 0.2): 1.98 mₑ along a, 40.4 along b and 79 normal to the ab plane, with a harmonic mean of 5.53. Their density-of-states mass, with all bands and valleys, is 8.68 mₑ. At the edge's own wavevector, the next band of its spin lies 0.35 eV lower. Among the states within 0.1 eV of the edge, that vertical distance falls to about 0.20 eV.", "The remaining notes are on the crystal's structure and ground state.", "The magnetic order is undecided, since the lowest states are too close to rank with confidence.", "The gap depends on the order: in r²SCAN+U+rVV10 and on the same k-points, another state, with a net moment of 5.0 μB per formula unit, has a gap that is 0.05 eV narrower."], "on_the_method": {"known_error": "We have no test on magnets or on bands as narrow as its holes', whose masses depend strongly on the functional and the U, and whose real carriers often hop as small polarons."}}, "run_times": {"this_property": ["r²SCAN+U+rVV10 single point with band energies, 6 runs (16 atoms, 84 k-points, spin-polarised): from 35 s (bands at 2 k-points) to 5.3 min (bands at 320 k-points) on 16 vCPUs (Intel Xeon), summing to 17 min.", "BoltzTraP2, band interpolation and Boltzmann transport (16 atoms, 18 bands, 530 irreducible k-points): 9 s on 4 vCPUs (AMD EPYC).", "Together these used 4.4 vCPU-hours."]}}